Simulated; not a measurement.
{"formula": "LaCu4P2", "space_group": "R-3m", "property": "plasma frequency and Fermi velocity", "method": {"name": "r²SCAN", "program": "The DFT code and BoltzTraP2 26.3.1", "known_error": "In our tests on 28 metals, its plasma frequencies missed the measured ones by 13% in the median and were mostly too high, most of all in the magnets Fe and FeSn, at 1.7 and 2.6 times the measured."}, "notes": ["BoltzTraP2 interpolated the bands from 213 irreducible k-points. The sums over the Fermi surface are at 300 K, without spin–orbit coupling. The plasma frequency is Drude's, unscreened. All electrons are taken to have one mean free path λ, which isn't calculated. Correlations that make electrons heavier are left out."], "caution": "The crystal's structure or ground state is in some doubt; see the notes after the results.", "structure": {"cell": {"a": 4.026, "c": 22.869}, "sites": [["La", "3a", 0, 0, 0], ["Cu", "6c", 0, 0, 0.1476], ["Cu", "6c", 0, 0, 0.436], ["P", "6c", 0, 0, 0.2487]], "relaxed_in": "r²SCAN", "starting_structure": "a calculated one from the Alexandria database"}, "values": {"plasma_frequency_eV": 3.84, "rms_fermi_velocity_1e5_m_per_s": 7.21, "resistivity_times_mean_free_path_1e-16_ohm_m2": 24.7, "lowest_plasma_frequency_eV": 3.46, "highest_plasma_frequency_eV": 4.51, "resistivity_times_mean_free_path_along_best_axis_1e-16_ohm_m2": 18.6, "resistivity_times_mean_free_path_along_worst_axis_1e-16_ohm_m2": 29.5}, "ground_state": {"method": "r²SCAN", "program": "dft", "energy_above_hull_meV_per_atom": 25, "magnetic_order": "none"}, "notes_on_the_results": {"notes": ["The plasma frequency is 3.46 eV in the ab plane and 4.51 along c, with a root mean square of 3.84. On their own k-mesh, these sums have 0.17 states per eV and atom at the Fermi level.", "The resistivity times λ is 29.5 × 10⁻¹⁶ Ω m² in the ab plane and 18.6 along c, with a harmonic mean of 24.7.", "The remaining notes are on the crystal's structure and ground state.", "The crystal lies 25 meV per atom above another structure of this formula, one from the Materials Project in space group Pnnm."]}, "run_times": {"this_property": ["r²SCAN single point with band energies, 2 runs (7 atoms, 400 k-points): 9 s (bands at 80 k-points) and 11 s (bands at 213 k-points) on 4 vCPUs (AMD EPYC).", "r²SCAN single point with band energies (7 atoms, 400 k-points, bands at 320 k-points): 9 s on 16 vCPUs (AMD EPYC).", "BoltzTraP2, band interpolation and Boltzmann transport, 2 runs (7 atoms, 3 bands): 5 s (80 irreducible k-points) and 5 s (213 irreducible k-points) on 4 vCPUs (Intel Xeon).", "Together these used 4.4 vCPU-minutes."]}}